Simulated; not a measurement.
{"formula": "Tl2PaSb2S6", "space_group": "C2/m", "property": "relaxed structure and formation energy", "method": {"name": "r²SCAN+rVV10", "program": "dft", "known_error": "On compounds of Pa to Cm in our tests, with or without rVV10, it missed over 50 measured formation enthalpies by 0.07 to 0.08 eV per atom and 147 volumes by 2.2% on average. Its competing phases and elements may have used any of our builds. Put on one zero, their energies agreed within 0.13 meV per atom in nine of ten, but about one magnetic run in fifty ended in another state."}, "notes": ["A learned potential took the relaxation's first steps, and DFT finished it. No distortion of lower symmetry was looked for, except any that an order of spins or orbitals brings, so the crystal may be unstable against one.", "The values with spin–orbit coupling rest on a further run, with no atom moved and the spins started along c. All the others leave it out. With Pa to Cm we haven't tested the coupling's effect on the formation energy against measurement, and it can differ much between functionals and between programs.", "The hull is built from a list of measured and predicted phases of these elements, in the same method. Most of those were relaxed by a learned potential and then loosely by DFT, which in a few left the potential's cell as it was.", "In our tests the cohesive energies of Th to Cm missed by up to 1 eV per atom.", "Without spin–orbit coupling, which lowers free atoms of Tl, Pb, Bi and Po, the cohesive energy is too high.", "A label such as S1 counts that element's sites, in the structure's order.", "Our list of phases has no other structure of this formula, so none was compared.", "Few compounds of Pa have been made, so a missing competing phase is likelier than usual.", "A partly filled 5f shell has several states in r²SCAN, and a calculation can end in one that is up to 0.1 eV per atom above the lowest, with another gap and another ranking of the magnetic orders.", "The moments on protactinium are the spins alone, without the orbital moment, which opposes the spin and is usually as large or larger. The real moments on protactinium, and their order, may be quite different, or they may vanish.", "Protactinium has no stable isotope, so this crystal is radioactive.", "Its two gaps alone don't show whether spin–orbit coupling has inverted the bands.", "With spin–orbit coupling a gap in r²SCAN+rVV10 is usually too narrow, unless the bands are inverted, so it needn't be nearer the real one than the gap without.", "r²SCAN+rVV10 can choose the wrong magnetic order, or give one to a crystal that really has none."], "caution": "Some of these results are doubtful; see the notes after them.", "values": {"formation_energy_eV_per_atom": -0.766, "energy_above_hull_meV_per_atom": 77, "cohesive_energy_eV_per_atom": 4.0, "band_gap_eV": 0.41, "gap_is_direct": true, "least_direct_gap_eV": 0.41, "density_g_per_cm3": 5.77, "volume_Å3_per_atom": 28.13, "magnetic_order": "ferromagnetic", "kind_of_order_is_decided_in_this_method": false, "net_moment_μB_per_formula_unit": 1.0, "formation_energy_with_spin_orbit_eV_per_atom": -0.731, "band_gap_with_spin_orbit_eV": 0.17, "dimensions_of_bonding": 3, "is_polar": false, "nearest_neighbours_Å": {"Sb–S": 2.73, "Pa–S": 2.74, "Tl–S": 3.18}, "neighbours": {"Tl": "6 S (2 at 3.18, 2 at 3.20 and 2 at 3.22 Å) [TlS₆ octahedron, angles 77 to 103°]", "Pa": "6 S at 2.74 Å [PaS₆ octahedron, angles 85 to 95°]", "Sb": "6 S (2 at 2.73, 2 at 2.76 and 2 at 2.78 Å) [SbS₆ octahedron, angles 86 to 94°]", "S1": "1 Pa at 2.74 Å, 2 Sb at 2.78 Å and 2 Tl at 3.18 Å", "S2": "2 Sb at 2.73 and 2.76 Å, 1 Pa at 2.74 Å and 2 Tl at 3.20 and 3.22 Å"}, "shortest_distances_of_other_pairs_Å": {"Sb–Sb": 4.0}, "lowest_mixture_of_other_formulas": [{"formula": "TlSbS2", "space_group": "P-1", "share_of_atoms": 0.636, "formation_energy_eV_per_atom": -0.419}, {"formula": "TlPa2S5", "space_group": "I4/mcm", "share_of_atoms": 0.182, "formation_energy_eV_per_atom": -1.616, "structure_is_by_analogy": true}, {"formula": "Pa2S5", "space_group": "C2/c", "share_of_atoms": 0.159, "formation_energy_eV_per_atom": -1.776, "structure_is_from": "Alexandria"}, {"formula": "Sb", "share_of_atoms": 0.023}], "energy_above_that_mixture_meV_per_atom": 77}, "structure": {"cell": {"a": 6.932, "b": 12.104, "c": 7.741, "beta": 107.72}, "sites": [["Tl", "4g", 0, 0.1661, 0], ["Pa", "2c", 0, 0, 0.5], ["Sb", "4h", 0, 0.3323, 0.5], ["S", "4i", 0.2619, 0, 0.2969], ["S", "8j", 0.2316, 0.1666, 0.6994]], "relaxed_in": "r²SCAN+rVV10", "before_relaxation": {"source": "a calculated one from the Alexandria database", "space_group": "C2/m", "cell": {"a": 7.057, "b": 12.132, "c": 7.872, "beta": 107.47}, "sites": [["Tl", "4g", 0, 0.1676, 0], ["Pa", "2c", 0, 0, 0.5], ["Sb", "4h", 0, 0.3319, 0.5], ["S", "4i", 0.2524, 0, 0.3008], ["S", "8j", 0.2251, 0.1649, 0.6928]]}}, "notes_on_the_results": {"notes": ["The lowest orders that were compared lie within 1 meV per magnetic atom of each other, so in this method the crystal would order only below about 10 K, if at all, unless other pairs of spins couple more strongly.", "Through its 6 S, Tl shares edges with 3 Tl, 2 Pa and 4 Sb, and corners with 2 Pa and 4 Sb. Through its 6 S, Pa shares edges with 4 Tl and 6 Sb, and corners with 4 Tl. Through its 6 S, Sb shares edges with 4 Tl, 3 Pa and 3 Sb, and corners with 4 Tl.", "The formation energy is relative to hcp Tl, tetragonal Pa, rhombohedral Sb and orthorhombic S₈.", "The magnetic order is undecided, since the lowest states are too close to rank with confidence.", "The band gap is direct, at the zone-boundary point k = (0.5, 0.5, −0.5). Both edges of the gap belong to the majority spin. The valence bands are as high at the zone-boundary point k = (0.5, 0.5, 0), to within 0.01 eV. r²SCAN puts the filled 5f levels of protactinium too high and the empty ones too low, so the real gap may be much wider than r²SCAN's. Here k is in the reciprocal axes of the conventional cell."]}, "run_times": {"relaxation_and_ground_state": ["The learned potential PET-MAD, first guess at the structure, which DFT may not use (11 atoms): 11 s on 4 vCPUs (Intel Xeon).", "r²SCAN+rVV10 single point, 2 runs (11 atoms): 17 s (80 k-points, light settings) and 34 s (30 k-points, spin-polarised) on 4 vCPUs (Intel Xeon).", "r²SCAN+rVV10 single point, 11 runs (spin-polarised): from 6 s (11 atoms, 80 k-points, light settings) to 34 s (44 atoms, 20 k-points, light settings) on 16 vCPUs (Intel Xeon), summing to 3.2 min.", "r²SCAN+rVV10 relaxation, 4 runs (spin-polarised): from 21 s (11 atoms, 180 k-points, 2 steps) to 1.7 min (22 atoms, 90 k-points, 2 steps) on 16 vCPUs (Intel Xeon), summing to 3.0 min.", "r²SCAN+rVV10 single point with band energies, 3 runs (11 atoms, spin-polarised): from 16 s (36 k-points, bands at 13 k-points) to 55 s (180 k-points, bands at 45 k-points) on 16 vCPUs (Intel Xeon), summing to 99 s.", "r²SCAN+rVV10+SOC single point with band energies, 2 runs (11 atoms, 36 k-points): 24 s (with a search for the band edges over many further k-points) and 41 s (bands at 13 k-points) on 16 vCPUs (Intel Xeon).", "Together these used 2.5 vCPU-hours."]}}